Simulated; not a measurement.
{"material": "amorphous Zr₀.₇La₀.₃O₁.₈₅ on In₂AsP", "family": "amorphous insulators on silicon, germanium and other cubic channels", "design": {"channel": "In2AsP", "host": "Zr", "guest": "La", "share": 0.3, "nitrogen": 0}, "what": "one cell of amorphous Zr₀.₇La₀.₃O₁.₈₅", "formula": "La10Zr24O63", "method": "Quenched from the melt with the learned potential PET-MAD, which also gave the vibrations, and relaxed with its cell in r²SCAN (our DFT code). The gap with vibrations is from one snapshot, so its difference from the gap at rest is noisy. A gap is at Γ. It passes over one filled level for every 20 anions, and up to as many empty ones that are spread over fewer than ten atoms. The optical permittivity is from r²SCAN in VASP.", "check_against_measurements": {"summary": "This method failed its check, against internal photoemission from one group on 12 channels and photoemission from seven groups on silicon. Between channels, a change in the insulator's conduction edge over the channel's valence edge was 0.68 eV off (root mean square), where 0.5 was allowed and predicting no change gives 0.70. A change of insulator was 0.69 eV off for electrons, against 0.64, and 0.87 for holes, against 0.92. Without silica, both were about twice as far off as predicting no change. Against internal photoemission, the conduction edges of insulators other than silica lay 0.5 eV too low on silicon, on average, and 0.5 eV too high on germanium. Barriers for holes were 0.7 eV too high on average, and Al₂O₃'s and HfO₂'s on silicon 0.9 to 2.3 eV too high. Nine of the alloy channels weren't compared, SiGe among them. The channel's gap, which the barrier for electrons subtracts, is unchecked, as are the density, the permittivity and the bonds.", "properties": {}}, "caveats": ["By our own rule, a cell is partly crystallised if its cations' strongest Bragg peak is over half a perfect crystal's. Glassy ones have 0.15 to 0.4 of it, and some lie between.", "The hybrid's gaps of these glasses can miss those of real films by about 2 eV either way. Silica's is 9.9 eV against a measured 8.9 (Afanas'ev and Stesmans, 2000)."], "quench_ps": 14.7, "partly_crystallised": false, "density_g_cm3": 5.135, "optical_permittivity_zz": 4.015, "gap_ev": {"r2scan": 4.426, "hse06": 5.494, "dielectric_dependent_pbe0": 6.246, "dielectric_dependent_pbe0_with_vibrations": 5.833}, "cations": {"La": {"anions_around": 7.2, "median_bond_angstrom": 2.497}, "Zr": {"anions_around": 5.708, "median_bond_angstrom": 2.084}}, "largest_force_left_ev_angstrom": 0.042, "structure_from_learned_potential": {"lattice_angstrom": [[11.406, 0.0, 0.0], [0.0, 11.406, 0.0], [0.0, 0.0, 11.406]], "sites_fractional": [["O", 0.0423, 0.7196, 0.8154], ["La", 0.9154, 0.0831, 0.9984], ["La", 0.257, 0.4221, 0.3538], ["La", 0.5173, 0.1712, 0.4984], ["O", 0.9829, 0.8023, 0.5075], ["O", 0.0075, 0.3339, 0.3132], ["O", 0.4518, 0.7806, 0.3441], ["Zr", 0.6979, 0.8533, 0.0211], ["O", 0.5685, 0.3757, 0.5155], ["Zr", 0.3587, 0.4532, 0.9224], ["O", 0.3971, 0.7356, 0.802], ["O", 0.2054, 0.7519, 0.9678], ["La", 0.6116, 0.3417, 0.9884], ["O", 0.8086, 0.9802, 0.6274], ["O", 0.4409, 0.3263, 0.2916], ["O", 0.0893, 0.9517, 0.9621], ["O", 0.3739, 0.5547, 0.4936], ["Zr", 0.8934, 0.1391, 0.5602], ["O", 0.038, 0.2613, 0.9527], ["O", 0.9996, 0.1581, 0.1679], ["O", 0.6376, 0.4537, 0.1602], ["La", 0.8367, 0.556, 0.1687], ["O", 0.0647, 0.0696, 0.5782], ["Zr", 0.883, 0.6089, 0.8103], ["O", 0.3933, 0.2997, 0.9986], ["Zr", 0.5059, 0.6725, 0.4782], ["Zr", 0.3813, 0.2101, 0.1588], ["O", 0.2528, 0.6162, 0.2728], ["O", 0.7237, 0.1968, 0.5979], ["Zr", 0.5626, 0.6412, 0.8136], ["O", 0.199, 0.5337, 0.9304], ["O", 0.6874, 0.7539, 0.4802], ["O", 0.3386, 0.0409, 0.5969], ["O", 0.9488, 0.4517, 0.7873], ["Zr", 0.2669, 0.9266, 0.9986], ["Zr", 0.221, 0.1709, 0.5973], ["O", 0.8468, 0.738, 0.69], ["O", 0.5728, 0.0233, 0.679], ["O", 0.6385, 0.7837, 0.8729], ["Zr", 0.3697, 0.9139, 0.2638], ["O", 0.171, 0.2648, 0.735], ["O", 0.9149, 0.6136, 0.3639], ["O", 0.7295, 0.0124, 0.9152], ["Zr", 0.845, 0.6901, 0.5149], ["Zr", 0.0549, 0.3272, 0.1174], ["Zr", 0.6539, 0.9139, 0.5561], ["Zr", 0.2015, 0.6111, 0.1016], ["O", 0.2192, 0.8207, 0.6842], ["O", 0.3554, 0.8164, 0.1176], ["Zr", 0.0105, 0.2909, 0.781], ["O", 0.213, 0.9114, 0.3348], ["O", 0.8734, 0.8808, 0.0419], ["O", 0.718, 0.5429, 0.824], ["O", 0.6644, 0.222, 0.3285], ["O", 0.3546, 0.9744, 0.8618], ["Zr", 0.3791, 0.9015, 0.703], ["Zr", 0.6076, 0.3994, 0.3301], ["O", 0.5035, 0.5601, 0.9568], ["O", 0.7038, 0.2576, 0.8318], ["O", 0.8671, 0.348, 0.117], ["O", 0.5801, 0.5756, 0.3509], ["O", 0.5842, 0.9191, 0.1415], ["O", 0.4985, 0.4067, 0.791], ["La", 0.0098, 0.885, 0.6831], ["Zr", 0.2273, 0.6743, 0.8017], ["Zr", 0.6225, 0.0684, 0.2296], ["O", 0.4407, 0.0812, 0.2969], ["O", 0.2013, 0.2258, 0.4351], ["O", 0.3639, 0.2885, 0.583], ["O", 0.6298, 0.0033, 0.4163], ["O", 0.907, 0.1243, 0.3896], ["O", 0.7791, 0.103, 0.162], ["O", 0.1088, 0.5181, 0.4623], ["O", 0.793, 0.4041, 0.3513], ["O", 0.2155, 0.2795, 0.1899], ["O", 0.5525, 0.1813, 0.1098], ["Zr", 0.0146, 0.7847, 0.998], ["La", 0.1107, 0.0966, 0.3205], ["La", 0.7127, 0.3965, 0.6665], ["Zr", 0.7163, 0.0968, 0.7648], ["O", 0.9485, 0.3072, 0.5854], ["O", 0.9081, 0.139, 0.7678], ["O", 0.6948, 0.7008, 0.1129], ["O", 0.4959, 0.8235, 0.589], ["O", 0.5571, 0.5854, 0.6393], ["O", 0.291, 0.0471, 0.1276], ["Zr", 0.8432, 0.2424, 0.2644], ["La", 0.5046, 0.6465, 0.1642], ["O", 0.847, 0.5269, 0.5758], ["La", 0.1117, 0.7179, 0.367], ["O", 0.3487, 0.5127, 0.0982], ["Zr", 0.9561, 0.4401, 0.4488], ["Zr", 0.4217, 0.4468, 0.6313], ["O", 0.0687, 0.5006, 0.1415], ["O", 0.0686, 0.7392, 0.157], ["O", 0.3032, 0.523, 0.7416], ["O", 0.9005, 0.6437, 0.9814]]}, "structure_after_r2scan": {"lattice_angstrom": [[11.48, -0.121, -0.083], [-0.121, 11.479, 0.177], [-0.083, 0.177, 11.26]], "sites_fractional": [["O", 0.0468, 0.7176, 0.8078], ["La", 0.9216, 0.0821, 0.0059], ["La", 0.2547, 0.4051, 0.3693], ["La", 0.5127, 0.1689, 0.4945], ["O", 0.9843, 0.8131, 0.4873], ["O", 0.0037, 0.3463, 0.3144], ["O", 0.445, 0.7799, 0.3439], ["Zr", 0.7094, 0.8524, 0.0247], ["O", 0.5652, 0.3725, 0.5193], ["Zr", 0.3643, 0.4596, 0.9212], ["O", 0.4011, 0.7425, 0.8088], ["O", 0.206, 0.7518, 0.9654], ["La", 0.611, 0.3379, 0.9911], ["O", 0.8079, 0.985, 0.6416], ["O", 0.4405, 0.3188, 0.2993], ["O", 0.0894, 0.9498, 0.9493], ["O", 0.3741, 0.5565, 0.4911], ["Zr", 0.8868, 0.1452, 0.573], ["O", 0.0412, 0.2595, 0.9601], ["O", 0.0005, 0.1573, 0.1847], ["O", 0.6355, 0.4547, 0.1604], ["La", 0.8401, 0.5506, 0.1609], ["O", 0.0597, 0.0696, 0.5787], ["Zr", 0.8854, 0.6107, 0.799], ["O", 0.396, 0.3092, 0.0072], ["Zr", 0.507, 0.6727, 0.4761], ["Zr", 0.3768, 0.2105, 0.1629], ["O", 0.24, 0.5892, 0.2686], ["O", 0.7197, 0.1971, 0.602], ["Zr", 0.5681, 0.6507, 0.8078], ["O", 0.2004, 0.5314, 0.9231], ["O", 0.6891, 0.7603, 0.4747], ["O", 0.3428, 0.0486, 0.5981], ["O", 0.9452, 0.4516, 0.7937], ["Zr", 0.2667, 0.9298, 0.995], ["Zr", 0.2207, 0.17, 0.5938], ["O", 0.8522, 0.746, 0.6765], ["O", 0.5705, 0.017, 0.6838], ["O", 0.648, 0.789, 0.8707], ["Zr", 0.3637, 0.9151, 0.2646], ["O", 0.1669, 0.2625, 0.729], ["O", 0.9195, 0.6124, 0.3594], ["O", 0.7378, 0.0138, 0.9245], ["Zr", 0.8469, 0.6972, 0.5014], ["Zr", 0.0562, 0.3249, 0.1259], ["Zr", 0.6581, 0.9114, 0.5629], ["Zr", 0.1956, 0.6029, 0.0946], ["O", 0.2263, 0.8245, 0.6796], ["O", 0.3562, 0.8242, 0.1162], ["Zr", 0.013, 0.296, 0.7869], ["O", 0.2104, 0.8989, 0.3383], ["O", 0.8839, 0.8799, 0.0533], ["O", 0.7197, 0.5497, 0.8147], ["O", 0.6599, 0.2229, 0.3252], ["O", 0.3585, 0.9791, 0.8598], ["Zr", 0.3896, 0.9051, 0.7048], ["Zr", 0.6061, 0.4007, 0.3304], ["O", 0.5179, 0.557, 0.9469], ["O", 0.6984, 0.2547, 0.8341], ["O", 0.8584, 0.3429, 0.1156], ["O", 0.5781, 0.5756, 0.3507], ["O", 0.5958, 0.9139, 0.143], ["O", 0.4937, 0.392, 0.79], ["La", 0.0159, 0.8831, 0.6755], ["Zr", 0.2321, 0.6781, 0.7995], ["Zr", 0.6215, 0.0649, 0.2304], ["O", 0.4414, 0.0753, 0.3005], ["O", 0.1944, 0.1973, 0.4207], ["O", 0.3454, 0.3011, 0.5609], ["O", 0.6301, 0.0046, 0.4222], ["O", 0.8918, 0.1248, 0.4013], ["O", 0.7781, 0.1037, 0.1671], ["O", 0.1088, 0.513, 0.4748], ["O", 0.7889, 0.4031, 0.3571], ["O", 0.2225, 0.3024, 0.1806], ["O", 0.5445, 0.1748, 0.1095], ["Zr", 0.0169, 0.7843, 0.9945], ["La", 0.0796, 0.0569, 0.3473], ["La", 0.712, 0.3975, 0.6682], ["Zr", 0.7115, 0.0966, 0.7714], ["O", 0.9434, 0.3125, 0.5909], ["O", 0.9059, 0.1489, 0.7757], ["O", 0.7016, 0.6983, 0.1161], ["O", 0.5034, 0.8168, 0.5969], ["O", 0.5588, 0.5817, 0.6374], ["O", 0.2879, 0.0486, 0.1254], ["Zr", 0.838, 0.2442, 0.2682], ["La", 0.509, 0.6547, 0.1608], ["O", 0.8507, 0.537, 0.579], ["La", 0.1218, 0.7037, 0.3688], ["O", 0.357, 0.5353, 0.0856], ["Zr", 0.9529, 0.4442, 0.4531], ["Zr", 0.4229, 0.4454, 0.6314], ["O", 0.0526, 0.4994, 0.1171], ["O", 0.0744, 0.7336, 0.1539], ["O", 0.3166, 0.5327, 0.7408], ["O", 0.8938, 0.6545, 0.9704]]}, "run_times": ["r²SCAN and HSE06 on the channel's crystal in our DFT code (8 atoms): 118 s on 16 vCPUs (AMD EPYC).", "melt, quench and vibrations of the glass with PET-MAD, 6 runs (97 atoms): 1,274 to 2,112 s each on 4 vCPUs (AMD EPYC, Intel Xeon).", "r²SCAN relaxation of the glass in our DFT code, 6 runs (97 atoms): 145 to 419 s each on 16 vCPUs (AMD EPYC).", "levels of the glass in our DFT code, once with HSE06 and twice with dielectric-dependent PBE0, 6 runs (97 atoms): 240 to 477 s each on 16 vCPUs (AMD EPYC, Intel Xeon).", "melt and quench of the insulator on the channel with PET-MAD, 10 runs (234 atoms): 1,081 to 1,976 s each on 16 vCPUs (AMD EPYC).", "r²SCAN relaxation of the stack in our DFT code, 10 runs (234 atoms): 307 to 572 s each on 16 vCPUs (AMD EPYC, Intel Xeon)."]}